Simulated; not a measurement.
{"formula": "Ni2HfSn", "space_group": "Fm-3m", "property": "surface energy and work function", "of": {"face": "(1 1 0)", "termination": "Ni2HfSn, with Ni2HfSn at 2.20 Å beneath it as cut"}, "method": {"name": "r²SCAN on a slab", "program": "dft", "known_error": "In our r²SCAN tests, work functions were 0.2 eV too low on average and up to 0.7 (37 faces of 16 crystals), and five elements' mean surface energies within 21% of measurement; compounds' are untested."}, "notes": ["The slab has no spin, so any moment that Ni would take up at the face is left out.", "The surface stress is rough: in our test on one face of a metal, it went from 0.8 to 1.9 N/m with the mesh and the thickness.", "The cut breaks 14.6 Hf–Sn (3.11 Å), 14.6 Ni–Hf (2.70 Å), 14.6 Ni–Ni (3.11 Å) and 14.6 Ni–Sn (2.70 Å) bonds per nm², for the two new faces together.", "The slab is bare and stoichiometric. A learned potential (PET-OMat) chose its cut and starting positions, from which r²SCAN relaxed it. A reconstruction may have been missed, and no other thickness was tried.", "The values leave out spin–orbit coupling.", "The remaining notes are on the crystal's structure and ground state.", "A real form can lie above another if it is made at high pressure or temperature. DFT can also misrank two forms, as r²SCAN puts rutile above anatase, and hcp Co above bcc."], "structure": {"cell": {"a": 6.227}, "sites": [["Ni", "8c", 0.25, 0.25, 0.25], ["Hf", "4a", 0, 0, 0], ["Sn", "4b", 0.5, 0.5, 0.5]], "relaxed_in": "r²SCAN", "starting_structure": "a measured one from the Crystallography Open Database", "slab": {"atoms": 28, "thickness_A": 15.4, "surface_cell": {"a": 4.4, "b": 6.23, "gamma": 90.0}}}, "values": {"surface_energy_J_per_m2": 1.61, "work_function_eV": 4.22, "tensile_surface_stress_averaged_over_directions_N_per_m": 3.0, "outer_atoms_move_out_from_slab_middle_A": {"Ni": -0.17, "Hf": 0.02, "Sn": 0.14}}, "ground_state": {"method": "r²SCAN", "program": "dft", "energy_above_hull_meV_per_atom": 71, "magnetic_order": "none"}, "notes_on_the_results": {"notes": ["The remaining notes are on the crystal's structure and ground state.", "Another structure of this formula, one from OQMD in space group P6_3/mmc, lies 25 meV per atom below the crystal."]}, "run_times": {"this_property": ["The learned potential PET-OMat, first guess at the structure, which DFT may not use (4 atoms): 8 s on 4 vCPUs (Intel Xeon).", "The learned potential PET-OMat, screening and relaxations of candidate slabs, 3 runs (at most 112 atoms): from 26 s (1 face) to 2.0 min (8 faces) on 16 vCPUs (AMD EPYC), summing to 3.1 min.", "r²SCAN relaxation in a fixed cell, 5 runs (cell with vacuum): from 21 s (20 atoms, 81 k-points, 4 steps) to 78 s (32 atoms, 45 k-points, 5 steps) on 16 vCPUs (AMD EPYC), summing to 4.0 min.", "r²SCAN single point, 6 runs: from 25 s (16 atoms, 169 k-points, cell with vacuum) to 74 s (40 atoms, 81 k-points, cell with vacuum) on 16 vCPUs (AMD EPYC), summing to 5.7 min.", "r²SCAN single point, 4 runs: from 21 s (4 atoms, 3,211 k-points) to 41 s (4 atoms, 3,510 k-points) on 4 vCPUs (AMD EPYC), summing to 2.0 min.", "Together these used 3.6 vCPU-hours.", "These runs were for 5 cuts of its faces together."]}}